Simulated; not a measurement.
{"formula": "Ti8C4O3", "space_group": "C2/m", "property": "surface energy and work function", "of": {"face": "(1 1 0)", "terminations": ["3 Ti (out of 4 Ti), with C2O2 at 1.21 Å, 4 Ti at 2.45 Å and C2O at 3.70 Å beneath it as cut", "Ti (out of 4 Ti), with C2O at 1.18 Å beneath it as cut"]}, "method": {"name": "r²SCAN on a slab", "program": "dft", "known_error": "In our r²SCAN tests, work functions were 0.2 eV too low on average and up to 0.7 (37 faces of 16 crystals), and five elements' mean surface energies within 21% of measurement; compounds' are untested."}, "notes": ["The surface stress is rough: in our test on one face of a metal, it went from 0.8 to 1.9 N/m with the mesh and the thickness.", "The cut shares one plane's atoms unevenly between the two sides, and a face that ends in a whole plane can have very different values.", "The slab's two sides differ, so its energy and stress are their means, and any pair of numbers is in the order of the terminations.", "The slab is bare and stoichiometric. A learned potential (PET-OMat) chose its cut and starting positions, from which r²SCAN relaxed it, with its middle held. A reconstruction may have been missed, and no other thickness was tried."], "values": {"mean_surface_energy_J_per_m2": 2.96, "work_function_eV": [4.31, 1.66], "mean_tensile_surface_stress_averaged_over_directions_N_per_m": 0.7, "outer_atoms_move_out_from_slab_middle_A": [{"Ti": {"least": -0.23, "greatest": -0.11}}, {"Ti": -0.28}]}, "structure": {"cell": {"a": 8.567, "b": 8.607, "c": 6.041, "beta": 134.81}, "sites": [["Ti", "4g", 0, 0.2373, 0], ["Ti", "4h", 0, 0.2587, 0.5], ["Ti", "4i", 0.2509, 0, 0.4848], ["Ti", "4i", 0.2571, 0, 0.012], ["C", "2a", 0, 0, 0], ["C", "2d", 0, 0.5, 0.5], ["C", "4e", 0.25, 0.25, 0], ["O", "2b", 0, 0.5, 0], ["O", "4f", 0.25, 0.25, 0.5]], "relaxed_in": "r²SCAN", "starting_structure": "a calculated one from the Alexandria database", "slab": {"atoms": 45, "thickness_A": 14.9, "surface_cell": {"a": 6.04, "b": 6.07, "gamma": 119.8}}}, "ground_state": {"method": "r²SCAN", "program": "dft", "energy_above_hull_meV_per_atom": 39, "magnetic_order": "none"}, "notes_on_the_results": {"notes": ["The cut breaks 50.3 Ti–Ti (2.91 to 3.14 Å), 15.7 Ti–C (2.08 to 2.15 Å) and 12.6 Ti–O (2.14 to 2.26 Å) bonds per nm², for the two new faces together.", "Another cut of this face gives 3.2 J/m², as the mean of its two sides."]}, "run_times": {"this_property": ["The learned potential PET-OMat, first guess at the structure, which DFT may not use (15 atoms): 8 s on 4 vCPUs (AMD EPYC).", "The learned potential PET-OMat, screening and relaxations of candidate slabs, 4 runs (at most 112 atoms): from 27 s (1 face) to 2.0 min (12 faces) on 16 vCPUs (AMD EPYC), summing to 4.1 min.", "r²SCAN relaxation in a fixed cell, 4 runs (45 atoms, 36 k-points, cell with vacuum): from 45 s (5 steps) to 98 s (6 steps) on 16 vCPUs (AMD EPYC), summing to 4.6 min.", "r²SCAN single point, 7 runs: from 20 s (15 atoms, 1,296 k-points) to 1.9 min (45 atoms, 81 k-points, cell with vacuum) on 16 vCPUs (AMD EPYC), summing to 7.1 min.", "Together these used 4.2 vCPU-hours.", "These runs were for 4 cuts of its faces together."]}}